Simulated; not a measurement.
{"formula": "InAsO4·H2O", "space_group": "P-1", "property": "refractive index and optical absorption", "method": {"name": "r²SCAN by independent particles, moved to HSE06's gap, without excitons, local fields, phonons or spin–orbit coupling", "program": "dft", "known_error": "In our tests on 54 crystals with direct gaps over 1.2 eV, it missed the refractive index measured below the gap by 3% on average, while Abbe numbers were about a quarter too high, and absorption near the edge was often only half the measured."}, "notes": ["The remaining notes are on the crystal's structure and ground state.", "The gap in r²SCAN is typically 20 to 30% too narrow, by our tests."], "structure": {"cell": {"a": 5.522, "b": 5.707, "c": 6.715, "alpha": 98.67, "beta": 94.57, "gamma": 107.32}, "sites": [["In", "2i", 0.1328, 0.2271, 0.219], ["H", "2i", 0.3927, 0.8622, 0.2608], ["H", "2i", 0.428, 0.8834, 0.7905], ["As", "2i", 0.2367, 0.3795, 0.7432], ["O", "2i", 0.0557, 0.262, 0.5194], ["O", "2i", 0.1453, 0.1522, 0.889], ["O", "2i", 0.1831, 0.6417, 0.8548], ["O", "2i", 0.4177, 0.0416, 0.2703], ["O", "2i", 0.4459, 0.5661, 0.2607]], "relaxed_in": "r²SCAN", "starting_structure": "a measured one from the Crystallography Open Database"}, "values": {"refractive_index_at_long_wavelengths": 1.73, "electronic_permittivity": 3.0, "refractive_index_at_589_nm": 1.75, "refractive_index_at_589_nm_by_polarisation": {"at 6° from c": 1.74, "at 33° from b": 1.75, "at 52° from a": 1.77}, "birefringence_at_long_wavelengths": 0.03, "birefringence_at_589_nm": 0.03, "abbe_number": 47, "onset_of_direct_absorption_at_1_per_μm_eV": 4.99, "onset_above_band_gap_eV": 0.63, "onset_of_direct_absorption_at_10_per_μm_eV": 5.83, "direct_absorption_at_589_nm_per_μm": 0, "efficiency_of_an_ideal_solar_cell_0.5_μm_thick_by_direct_absorption_percent": 0.0}, "ground_state": {"method": "r²SCAN", "program": "dft", "energy_above_hull_meV_per_atom": 0, "magnetic_order": "none"}, "notes_on_the_results": {"notes": ["Every transition is moved up by 1.19 eV, which makes the least direct gap 4.45 eV, as in HSE06. The band gap in HSE06 is 4.36 eV, and without phonons nothing is absorbed between the two.", "The transition across r²SCAN's least direct gap, at Γ, is weak: its Kane energy 2|p|²/m is 0.36 eV, as a mean over polarisations. The first transition at that point whose mean Kane energy is 1 eV or more lies 1.06 eV higher.", "Direct absorption that is under 1 per μm, but can still matter in a thick piece, begins at the least direct gap of 4.45 eV.", "Some polarisation reaches 1 per μm at 4.54 eV, and at 5.43 eV all of them do, a spread of 0.90 eV. The first polarisation lies at 12° from b and the last nearly perpendicular to the bc plane, 89° apart.", "Up to 11 eV, the mean ε₂, smoothed, has a peak of 1.9 at 8.8 eV.", "The onsets share the error of HSE06's gap. In our tests on crystals other than halides to which it gave 4 to 6 eV, HSE06 missed 14 measured band gaps by 0.4 eV on average, nearly always too narrow, and 28 edges of absorption by as much, either way."]}, "run_times": {"this_property": ["HSE06 single point with band energies (18 atoms, 30 k-points, bands at 6 k-points): 18 s on 16 vCPUs (AMD EPYC).", "r²SCAN single point with independent-particle optics, 2 runs (18 atoms, 100 k-points): 11 s (1 k-point for the optics, 27 empty bands) and 1.9 min (47 empty bands) on 16 vCPUs (AMD EPYC).", "Together these used 38 vCPU-minutes."]}}